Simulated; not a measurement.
{"formula": "BaAg2SnS4", "space_group": "I222", "property": "the band gap in LAK, TASK, mTASK or HLE17, semilocal stand-ins for a hybrid", "method": {"name": "a meta-GGA made for gaps, starting from the crystal as relaxed in r²SCAN", "program": "VASP 6.6.1", "settings": {"functional": "LAK"}, "run_in": "LAK", "in_general": "Each meta-GGA is self-consistent on the ground state's structure and magnetic order, without spin–orbit coupling. In our tests against measured gaps, mean errors for s–p semiconductors and wide-gap insulators were: TASK +0.1 and −0.5 eV, mTASK +0.4 and +0.5, LAK −0.2 and −2.4, HLE17 −0.3 and −1.7, and r²SCAN −0.6 and −2.5. All were low for oxides with empty d shells, and TASK averaged −0.7 in oxides and fluorides. VASP gives the levels, and our own scripts find the band edges. Any check in GPAW calls Libxc through a wrapper of our own for LAK and HLE17, and makes some of its PAW files afresh."}, "values": {"band_gap_in_LAK_in_eV": 1.14, "excess_of_the_least_direct_gap_over_the_band_gap_in_LAK_in_eV": 0.43}, "structure": {"cell": {"a": 6.862, "b": 7.232, "c": 8.188}, "sites": [["Ag", "4i", 0, 0, 0.3134], ["Ba", "2b", 0.5, 0, 0], ["Sn", "2d", 0, 0.5, 0], ["S", "8k", 0.2031, 0.3088, 0.1701]], "relaxed_in": "r²SCAN", "starting_structure": "a measured one from the Crystallography Open Database"}, "notes_on_the_results": {"notes": ["Band gap in LAK, by VASP, on the structure that r²SCAN gave: 1.14 eV, indirect, from the zone-boundary point k = (0, 0, 1) to Γ. The least direct gap is 1.57 eV, at the zone-boundary point k = (0, 0, 1). Here k is in the reciprocal axes of the conventional cell.", "Band gap in r²SCAN itself, by our DFT code in the ground state: 0.82 eV, indirect, from the zone-boundary point k = (0, 0, 1) to Γ."]}, "run_times": {"this_calculation": ["VASP, LAK ground state and band-edge search (8 atoms, 96 k-points): 3.7 min on 16 vCPUs (Intel Xeon)."]}}